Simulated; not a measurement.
{"formula": "InSe", "space_group": "R3m", "property": "surface energy and band edges", "of": {"face": "(0 0 0 1)", "terminations": ["Se, with In at 1.27 Å beneath it as cut", "Se, with In at 1.27 Å beneath it as cut"]}, "method": {"name": "r²SCAN+rVV10 on a slab, with HSE06 for the band edges that are marked so", "program": "dft", "known_error": "In our tests on ten faces, ionisation energies were on average 0.4 eV off in HSE06 and 0.8 in r²SCAN, and up to 1.1 and 1.7 too low (MgO), and seven faces' affinities 0.3 and 0.4 eV off on average, and up to 0.9 and 1.2; the surface energy is untested."}, "notes": ["Layers, chains or molecules can stay where the learned potential left them, with forces under the limit, so the outer atoms' moves are unsure.", "The cut breaks no bond between nearest neighbours.", "The slab's two sides end in the same planes, but their atoms may lie differently, so its energy and stress are their means, and any pair of numbers has one for each.", "The slab is bare and stoichiometric. A learned potential (PET-OMat) chose its cut and starting positions, from which r²SCAN+rVV10 relaxed it, with its middle held. A reconstruction may have been missed."], "caution": "The crystal's structure or ground state is in some doubt; see the notes after the results.", "values": {"mean_surface_energy_J_per_m2": 0.13, "cleavage_energy_meV_per_A2": 15.7, "ionisation_energy_eV": [5.5, 5.5], "electron_affinity_eV": [4.7, 4.7], "ionisation_energy_hse06_eV": [5.7, 5.7], "electron_affinity_hse06_eV": [4.55, 4.55], "mean_tensile_surface_stress_averaged_over_directions_N_per_m": 0.1, "outer_atoms_move_out_from_slab_middle_A": [{"Se": 0.0}, {"Se": 0.0}]}, "measured": ["Measured on InSe (layered, R3m): electron affinity 4.45 eV (few layers)."], "structure": {"cell": {"a": 4.019, "c": 25.252}, "sites": [["In", "3a", 0, 0, 0], ["In", "3a", 0, 0, 0.1103], ["Se", "3a", 0, 0, 0.2832], ["Se", "3a", 0, 0, 0.4938]], "relaxed_in": "r²SCAN+rVV10", "starting_structure": "a calculated one from the Materials Project", "slab": {"atoms": 12, "thickness_A": 25.3, "surface_cell": {"a": 4.02, "b": 4.02, "gamma": 120.0}}}, "ground_state": {"method": "r²SCAN+rVV10", "program": "dft", "energy_above_hull_meV_per_atom": 0, "magnetic_order": "none"}, "notes_on_the_results": {"notes": ["The remaining notes are on the crystal's structure and ground state.", "At its size, the gap in r²SCAN+rVV10 is typically 20 to 40% too narrow, by our tests, and can be under half the real one."]}, "run_times": {"this_property": ["The learned potential PET-OMat, first guess at the structure, which DFT may not use (4 atoms): 11 s on 4 vCPUs (Intel Xeon).", "The learned potential PET-OMat, screening and relaxations of candidate slabs (at most 128 atoms, 12 faces): 1.9 min on 16 vCPUs (Intel Xeon).", "r²SCAN+rVV10 single point, 5 runs: from 14 s (4 atoms, 196 k-points) to 41 s (12 atoms, 49 k-points, cell with vacuum) on 4 vCPUs (Intel Xeon), summing to 2.4 min.", "r²SCAN+rVV10 relaxation in a fixed cell (8 atoms, 36 k-points, cell with vacuum, 5 steps): 96 s on 4 vCPUs (Intel Xeon).", "r²SCAN+rVV10 relaxation in a fixed cell (12 atoms, 36 k-points, cell with vacuum, 2 steps): 27 s on 16 vCPUs (Intel Xeon).", "r²SCAN+rVV10 single point with band energies (12 atoms, 49 k-points, bands at 16 k-points, cell with vacuum): 30 s on 16 vCPUs (Intel Xeon).", "r²SCAN+rVV10 single point with band energies (4 atoms, 196 k-points, bands at 1 k-point): 11 s on 4 vCPUs (Intel Xeon).", "HSE06 single point, 2 runs: 19 s (4 atoms, 196 k-points) and 39 s (8 atoms, 16 k-points, cell with vacuum) on 16 vCPUs (AMD EPYC).", "Together these used 78 vCPU-minutes."]}}